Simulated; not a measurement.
{"formula": "YHf3Zr2N6", "space_group": "C2/m", "property": "electric field gradients and quadrupole couplings", "method": {"name": "r²SCAN", "program": "dft", "known_error": "In our tests on 74 crystals, 83 quadrupole couplings of various elements lay typically 10% from the measured ones, and within 25% four times in five, though small ones can be far off."}, "notes": ["The gradients are for atoms at rest. Vzz is the tensor's principal value of largest size. A coupling is the size of eQVzz/h, for the isotope's tabulated quadrupole moment Q (Stone, IAEA, INDC(NDS)-0833, 2021). A site's number counts its element's sites in the structure's order.", "Spin–orbit coupling is left out, which can move the gradients at and beside Hf. In our tests it moved some heavy elements' by next to nothing, and Bi's in Bi₂Se₃ by over half."], "caution": "Some of these results are doubtful; see the notes after them.", "values": {"sites": {"Y": {"Vzz_1e21_V_per_m2": -2.45, "asymmetry": 0.52}, "Hf1": {"Vzz_1e21_V_per_m2": 6.05, "asymmetry": 0.64, "isotope": "177Hf", "quadrupole_coupling_size_MHz": 493, "highest_NQR_line_MHz": 101}, "Hf2": {"Vzz_1e21_V_per_m2": -3.56, "asymmetry": 0.72, "isotope": "177Hf", "quadrupole_coupling_size_MHz": 290, "highest_NQR_line_MHz": 58.8}, "Zr": {"Vzz_1e21_V_per_m2": -1.54, "asymmetry": 0.04, "isotope": "91Zr", "quadrupole_coupling_size_MHz": 6.53, "highest_NQR_line_MHz": 1.96}, "N1": {"Vzz_1e21_V_per_m2": 0.2, "asymmetry": 0.37, "Vzz_axis": "at 80° to its shortest bond (to Hf)", "isotope": "14N", "quadrupole_coupling_size_MHz": 0.1, "highest_NQR_line_MHz": 0.084}, "N2": {"Vzz_1e21_V_per_m2": -1.26, "asymmetry": 0.13, "Vzz_axis": "along its bonds to Hf and Y", "isotope": "14N", "quadrupole_coupling_size_MHz": 0.624, "highest_NQR_line_MHz": 0.488}, "N3": {"Vzz_1e21_V_per_m2": 1.36, "asymmetry": 0.14, "Vzz_axis": "along its bonds to Hf and Zr", "isotope": "14N", "quadrupole_coupling_size_MHz": 0.674, "highest_NQR_line_MHz": 0.529}}}, "structure": {"cell": {"a": 14.234, "b": 3.241, "c": 6.535, "beta": 103.87}, "sites": [["Y", "2a", 0, 0, 0], ["Hf", "2c", 0, 0, 0.5], ["Hf", "4i", 0.3313, 0, 0.169], ["Zr", "4i", 0.3287, 0, 0.6589], ["N", "4i", 0.1609, 0, 0.5912], ["N", "4i", 0.1713, 0, 0.0768], ["N", "4i", 0.4982, 0, 0.2647]], "relaxed_in": "r²SCAN", "starting_structure": "a calculated one from the Alexandria database"}, "ground_state": {"method": "r²SCAN", "program": "dft", "energy_above_hull_meV_per_atom": 42, "magnetic_order": "none"}, "notes_on_the_results": {"notes": ["At N1, a coarser mesh of k-points changes the gradient by 7%.", "By Löwdin's projections, N1's p orbital along the axis of Vzz holds 1.41 electrons, and the two across it 1.42 each on average; N2's p orbital along the axis of Vzz holds 1.45 electrons, and the two across it 1.41 each on average; N3's p orbital along the axis of Vzz holds 1.40 electrons, and the two across it 1.44 each on average. These counts move charge from anions to cations, so they compare only between sites with like neighbours, and to about 0.03 electron. In our tests an imbalance of under 0.2 electron followed the gradient poorly.", "At Y, Hf1, Hf2 and Zr, a coarser mesh of k-points may change the gradient by up to a quarter, or by 0.04 × 10²¹ V/m² where it is small."]}, "run_times": {"this_property": ["r²SCAN single point with electric field gradients, 2 runs (12 atoms): 18 s (600 k-points) and 23 s (1,440 k-points) on 16 vCPUs (Intel Xeon).", "r²SCAN single point (12 atoms, 600 k-points): 16 s on 16 vCPUs (Intel Xeon).", "Together these used 15 vCPU-minutes."]}}